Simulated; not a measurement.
{"formula": "Cr2Ni9Ga", "space_group": "P4/mmm", "property": "magnetic ground state among collinear orders", "method": {"name": "r²SCAN", "program": "dft", "known_error": "On metals of V to Ni other than oxides and halides in our tests, it told rightly whether a magnet has a net moment or is an antiferromagnet in 82 of 96, made strong magnets' net moments 14% too large on average, and gave moments to 13 of 22 that have no magnetic order. Its competing phases and elements may have used any of our builds. Put on one zero, their energies agreed within 0.13 meV per atom in nine of ten, but about one magnetic run in fifty ended in another state."}, "notes": ["The moments are spins alone, and a site's is that within a sphere whose radius is about 0.4 of its atom's shortest bond.", "A label such as Ni1 counts that element's sites, in the structure's order.", "The polarisation is averaged over about 0.1 eV.", "Moments that are too large can reverse the polarisation's sign, as they do in iron.", "r²SCAN puts the magnetic metals Cr, Fe and Co too low in energy beside many of their compounds, so one that has been made can seem unstable, most of all where that element is among its competing phases.", "In our tests r²SCAN made most magnetic metals' net moments too large, a few by over half. A weak moment can be several times too large, and even a large one may not be real."], "caution": "Some of these results are doubtful; see the notes after them.", "structure": {"cell": {"a": 3.524, "c": 10.62}, "sites": [["Cr", "2g", 0, 0, 0.3329], ["Ni", "1c", 0.5, 0.5, 0], ["Ni", "2e", 0, 0.5, 0.5], ["Ni", "2h", 0.5, 0.5, 0.3324], ["Ni", "4i", 0, 0.5, 0.1674], ["Ga", "1a", 0, 0, 0]], "relaxed_in": "r²SCAN", "starting_structure": "a calculated one from the Alexandria database"}, "values": {"magnetic_order": "ferrimagnetic", "kind_of_order_is_decided_in_this_method": true, "net_moment_μB_per_formula_unit": 3.46, "magnetisation_T": 0.31, "site_moments_μB": {"Cr": 2.5, "Ni1": -0.28, "Ni2": -0.23, "Ni3": -0.13, "Ni4": -0.26}, "spin_polarisation_at_fermi_level_percent": 88, "list_of_orders": [{"order": "parallel spins on Cr with Ni1 and Ni4 opposed", "energy_meV_per_magnetic_atom": 0}, {"order": "spins opposed in all of the Cr–Cr pairs at 3.52 Å, all at 3.55 Å and none at 7.07 Å", "energy_meV_per_magnetic_atom": 10.6}, {"order": "spins opposed in all of the Cr–Cr pairs at 3.52 Å, all at 3.55 Å and all at 7.07 Å", "energy_meV_per_magnetic_atom": 21}, {"order": "spins opposed in none of the Cr–Cr pairs at 3.52 Å, none at 3.55 Å and all at 7.07 Å", "energy_meV_per_magnetic_atom": 28}]}, "ground_state": {"method": "r²SCAN", "program": "dft", "energy_above_hull_meV_per_atom": 15}, "notes_on_the_results": {"notes": ["By their coarse meshes of k-points, the list's energies can be several meV off.", "This is the lowest state found from 14 collinear starts. The list's distances and energies, per Cr, are from rougher runs with fewer k-points, on the structure relaxed from parallel spins. With the two compared states relaxed and with the full k-points, the best other state whose large spins aren't parallel lies 9.3 meV per Cr higher. The list leaves out further states, from +54 up."]}}